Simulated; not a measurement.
{"formula": "Y2TiIr4Ge3", "space_group": "P-4m2", "property": "Mössbauer parameters", "of": {"nucleus": "193Ir"}, "method": {"name": "r²SCAN", "program": "dft", "known_error": "These runs use's own PAW data, which differ from the ground state's."}, "notes": ["Spin–orbit coupling is left out, which can move the gradients at and beside Ir. In our tests it moved some heavy elements' by next to nothing, and Bi's in Bi₂Se₃ by over half."], "structure": {"cell": {"a": 4.082, "c": 10.714}, "sites": [["Y", "2g", 0, 0.5, 0.262], ["Ti", "1a", 0, 0, 0], ["Ir", "1c", 0.5, 0.5, 0.5], ["Ir", "1d", 0, 0, 0.5], ["Ir", "2g", 0, 0.5, 0.8576], ["Ge", "1b", 0.5, 0.5, 0], ["Ge", "2g", 0, 0.5, 0.6297]], "relaxed_in": "r²SCAN", "starting_structure": "a calculated one from the Alexandria database"}, "values": {"sites": {"Ir1": {"isomer_shift_mm_per_s": -0.39, "quadrupole_splitting_mm_per_s": 2.49, "Vzz_1e21_V_per_m2": 16.1, "asymmetry": 0, "Vzz_axis": "along c"}, "Ir2": {"isomer_shift_mm_per_s": -0.41, "quadrupole_splitting_mm_per_s": 2.44, "Vzz_1e21_V_per_m2": 15.8, "asymmetry": 0, "Vzz_axis": "along c"}, "Ir3": {"isomer_shift_mm_per_s": 1.28, "quadrupole_splitting_mm_per_s": 5.71, "Vzz_1e21_V_per_m2": 37.0, "asymmetry": 0.0, "Vzz_axis": "at right angles to c"}}, "mean_isomer_shift_mm_per_s": 0.44}, "ground_state": {"method": "r²SCAN", "program": "dft", "energy_above_hull_meV_per_atom": 35, "magnetic_order": "none"}, "notes_on_the_results": {"notes": ["The parameters are for atoms at rest. Velocities are for the γ ray of 73 keV. The splitting has the sign of eQVzz, for the ground level's tabulated quadrupole moment Q of +751 mb (Stone, IAEA, INDC(NDS)-0833, 2021). A site's number counts its element's sites in the structure's order.", "By Löwdin's projections in the DFT code, Ir1's d orbitals hold 8.11 electrons, and dxy + dx²−y² − (dxz + dyz)/2 − dz² is −0.16, with z along the axis of Vzz; Ir2's d orbitals hold 8.10 electrons, and dxy + dx²−y² − (dxz + dyz)/2 − dz² is −0.10, with z along the axis of Vzz; Ir3's d orbitals hold 8.13 electrons, and dxy + dx²−y² − (dxz + dyz)/2 − dz² is −0.04, with z along the axis of Vzz. These counts move charge from anions to cations, so they compare only between sites with like neighbours, and to about 0.03 electron. A positive imbalance makes Vzz more positive, but uneven p orbitals, which aren't counted, often outweigh it.", "The isomer shift is against Ir metal, from the density at the nucleus by a straight line that is fitted to the measured shifts of 7 sites. So few sites make the known error itself unsure, and five of them are complex ions, which we calculated in salts of our own choice."]}, "run_times": {"this_property": ["r²SCAN single point with electric field gradients (10 atoms, 2,250 k-points): 2.8 min on 4 vCPUs (Intel Xeon).", "r²SCAN single point with electric field gradients on a coarser k-mesh as a check (10 atoms, 968 k-points): 94 s on 4 vCPUs (Intel Xeon).", "r²SCAN single point (10 atoms, 486 k-points): 42 s on 4 vCPUs (AMD EPYC).", "Together these used 20 vCPU-minutes."]}}